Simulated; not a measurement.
{"formula": "Ti2Ni2GaBi", "space_group": "I-42d", "property": "piezoelectric response", "method": {"name": "r²SCAN, from the Berry phases and stresses of strained cells, the Born charges and the vibrations at Γ, at 0 K", "program": "dft", "known_error": "In our tests of r²SCAN on three crystals like wurtzite, d₃₃ was 2 to 20% from the measured one, and a soft crystal's coefficients, or those whose electrons' and atoms' parts largely cancel, can be much further off."}, "notes": ["The coefficients are the independent ones of one domain, in Voigt's notation, with x along a and y in the plane of a and b. e is for a held strain, and d for a free crystal. Both change sign in the inverted crystal.", "The values leave out spin–orbit coupling.", "The remaining notes are on the crystal's structure and ground state.", "Without spin–orbit coupling, the gap in r²SCAN of a compound of Pb, Bi or Po can be far wider than the real one, as it is in PbTe and Bi₂Te₃."], "structure": {"cell": {"a": 5.861, "c": 11.673}, "sites": [["Ti", "8c", 0, 0, 0.24], ["Ni", "8d", 0.2344, 0.25, 0.125], ["Ga", "4a", 0, 0, 0], ["Bi", "4b", 0, 0, 0.5]], "relaxed_in": "r²SCAN", "starting_structure": "a calculated one from the Open Quantum Materials Database"}, "values": {"largest_longitudinal_e_C_per_m2": 0.63, "largest_longitudinal_d_pC_per_N": 4.3, "largest_shear_d_pC_per_N": 8.3, "size_of_hydrostatic_d_pC_per_N": 0.0, "largest_longitudinal_g_mV_m_per_N": 16.3, "largest_thickness_coupling_k2_percent": 0.7, "largest_shear_thickness_coupling_k2_percent": 1.6, "largest_clamped_film_e31f_C_per_m2": 0.66, "largest_harvesting_figure_GPa": 1.6, "e_C_per_m2": {"e14": 0.51, "e36": 0.61}, "d_pC_per_N": {"d14": 7.1, "d36": 8.3}, "elastic_constants_GPa": {"C11": 228, "C12": 85.5, "C13": 82.1, "C33": 224, "C44": 71.8, "C66": 72.7}}, "ground_state": {"method": "r²SCAN", "program": "dft", "energy_above_hull_meV_per_atom": 0, "magnetic_order": "none"}, "notes_on_the_results": {"notes": ["The longitudinal e is largest in size along (x, y, z) = (0.58, 0.58, 0.58), at +0.63 C/m². Of that, +0.22 comes from the electrons with the atoms held, and +0.41 from the atoms' shifts.", "A plate's most nearly longitudinal thickness vibration has a coupling k² of up to 0.7%, with the plate's normal along (x, y, z) = (0.58, 0.58, 0.58). Along it, the static permittivity with the cell held is 29.6, and the stiffness against stretching is 227 GPa. A shear thickness vibration's k² is up to 1.6%, with the normal along (x, y, z) = (0.71, 0.00, 0.71). Its motion is along (x, y, z) = (0.00, 1.00, 0.00), with an e of 0.56 C/m² in size and a stiffness at zero field of 72.2 GPa. The static permittivity along that normal is 29.7.", "In a film that its substrate holds in the plane, the transverse coefficient e₃₁,f, which is the charge on its faces for a stretch in the plane, is up to 0.66 C/m² in size, with the film's normal along (x, y, z) = (0.40, 0.40, 0.82). With that normal, e₃₁,f is −0.66 C/m² for a stretch along (x, y, z) = (0.71, −0.71, 0.00), against −0.10 for one across that. Of the −0.66, −0.22 comes from the electrons with the atoms held, and −0.44 from the atoms' shifts, to which the vibration at 228 cm⁻¹ (61% Ni and 36% Ga, by kinetic energy) gives −0.32. The harvesting figure e₃₁,f²/ε is up to 1.6 GPa, with the normal along (x, y, z) = (0.41, 0.41, 0.82), where the film's relative permittivity is 30.0.", "In size, the largest longitudinal d is 4.3 pC/N, along (x, y, z) = (0.58, 0.58, 0.58). The largest voltage coefficient g of a plate with electrodes on its faces, which is d over the free crystal's permittivity, both along its normal, is 16.3 mV m/N, along (x, y, z) = (0.58, 0.58, 0.57). The largest shear coefficient of any cut is 8.3 pC/N in size, with the field along c, and the shear in the plane normal to the field. The crystal isn't polar, so an equal pressure on all sides gives no polarisation."]}, "run_times": {"this_property": ["r²SCAN DFPT Γ-point phonons, permittivity and Born charges with their ground state (12 atoms, 200 k-points, further k-points of its own for the field's response): 2.2 min on 16 vCPUs (Intel Xeon).", "r²SCAN single point with Berry-phase polarisation (12 atoms, 8×8×8 k-mesh): 72 s on 4 vCPUs (Intel Xeon).", "r²SCAN single point with Berry-phase polarisation, 4 runs (12 atoms, 8×8×8 k-mesh): 24 to 47 s each on 16 vCPUs (Intel Xeon), summing to 2.7 min.", "Together these used 83 vCPU-minutes."]}}